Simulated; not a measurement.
{"formula": "Mn2AlCr3Se8", "space_group": "R-3m", "property": "surface energy and band edges", "of": {"face": "(0 0 0 1)", "terminations": ["Al, with Mn at 0.78 Å beneath it as cut", "Mn, with 3 Se at 0.82 Å beneath it as cut"]}, "method": {"name": "r²SCAN on a slab", "program": "dft"}, "notes": ["The cut breaks 6.1 Al–Se (2.55 Å) and 4.0 Mn–Se (2.51 Å) bonds per nm², for the two new faces together.", "The slab's two sides differ, so its energy and stress are their means, and any pair of numbers is in the order of the terminations.", "The slab is bare and stoichiometric. A learned potential (PET-OMat) chose its cut.", "The remaining notes are on the crystal's structure and ground state.", "r²SCAN can choose the wrong magnetic order, or give one to a crystal that really has none."], "caution": "Some of these results are doubtful; see the notes after them.", "structure": {"cell": {"a": 7.558, "c": 18.407}, "sites": [["Mn", "6c", 0, 0, 0.3757], ["Al", "3a", 0, 0, 0], ["Cr", "9d", 0.5, 0, 0.5], ["Se", "6c", 0, 0, 0.2395], ["Se", "18h", 0.1523, 0.8477, 0.0868]], "relaxed_in": "r²SCAN", "starting_structure": "a calculated one, made by putting other elements into a structure from the Materials Project or the Crystallography Open Database and relaxing it with the learned potential PET-OMat", "slab": {"atoms": 42, "thickness_A": 18.4, "surface_cell": {"a": 7.56, "b": 7.56, "gamma": 120.0}}}, "values": {"mean_surface_energy_J_per_m2": null, "ionisation_energy_eV": null, "electron_affinity_eV": null}, "ground_state": {"method": "r²SCAN", "program": "dft", "energy_above_hull_meV_per_atom": 7, "magnetic_order": "ferromagnetic"}, "notes_on_the_results": {"notes": ["As cut, the slab seems to have an electric field inside, from a polar cut or from charge that passes between its sides, and it wasn't relaxed. Another termination of this face needn't have one. Such a field tilts a slab's levels, and makes its energy depend on its thickness. So its figures are unreliable, and none is given as a value.", "The remaining notes are on the crystal's structure and ground state.", "The gap depends on the magnetic order: on the k-points of the final runs in r²SCAN, an order with opposed spins at +2.7 meV per Mn or Cr atom has a gap about 0.4 eV wider than the given order's.", "Without a U, the gap in r²SCAN of a compound with moments on an open d shell can be several times too narrow."], "on_the_method": {"known_error": "None applies, since it gives no value."}}, "run_times": {"this_property": ["The learned potential PET-OMat, first guess at the structure, which DFT may not use (14 atoms): 14 s on 4 vCPUs (AMD EPYC).", "The learned potential PET-OMat, screening and relaxations of candidate slabs, 3 runs (at most 96 atoms): from 91 s (1 face) to 5.2 min (13 faces) on 16 vCPUs (AMD EPYC), summing to 9.8 min.", "r²SCAN single point, 21 runs (spin-polarised): from 41 s (14 atoms, 704 k-points) to 22 min (84 atoms, 32 k-points, cell with vacuum) on 16 vCPUs, summing to 1.9 h.", "r²SCAN single point, 2 runs (14 atoms, spin-polarised): 60 s (96 k-points) and 2.1 min (112 k-points) on 4 vCPUs (Intel Xeon).", "r²SCAN relaxation in a fixed cell, 8 runs (spin-polarised, cell with vacuum): from 3.2 min (56 atoms, 6 k-points, 6 steps) to 8.2 min (84 atoms, 15 k-points, 6 steps) on 16 vCPUs (Intel Xeon), summing to 42 min.", "r²SCAN single point with band energies (84 atoms, 8 k-points, bands at 14 k-points, spin-polarised, cell with vacuum): 16 min on 16 vCPUs (Intel Xeon).", "r²SCAN single point with band energies, 2 runs (14 atoms, bands at 1 k-point, spin-polarised): 16 s (3×3×3 k-mesh) and 30 s (4×4×4 k-mesh) on 4 vCPUs (Intel Xeon).", "HSE06 single point with band energies, 2 runs (14 atoms, 3×3×3 k-mesh, bands at 4 k-points, spin-polarised): 79 to 91 s each on 16 vCPUs (Intel Xeon).", "PBEsol+U single point, 6 runs (14 atoms, 2×2×2 k-mesh, spin-polarised): 5 to 8 s each on 4 vCPUs, summing to 44 s.", "PBEsol+U search for the lowest filling of the orbitals (14 atoms, 2×2×2 k-mesh, spin-polarised, light settings): 33 s on 4 vCPUs (AMD EPYC).", "HSE06 single point, 3 runs (56 atoms, 6 k-points, spin-polarised, cell with vacuum): 14 to 34 min each on 16 vCPUs, summing to 68 min.", "Together these used 68 vCPU-hours.", "These runs were for 5 cuts of its faces together."]}}